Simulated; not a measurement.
{"formula": "La4As2O4S5", "space_group": "P1", "property": "Raman spectrum", "method": {"name": "harmonic modes at Γ, from force constants, Born charges and Raman tensors by perturbation theory in r²SCAN, with Placzek's formula for a powder's areas at 532 nm and 300 K, off resonance", "program": "The DFT code, with our own scripts for the modes, their symmetries and their areas", "known_error": "In our tests on 40 insulators, half of 110 measured Raman lines were met within 1.4%, and nine in ten within 7%; the line of largest area was the one that is measured strongest in 8 of 10 crystals (whose spectra we took from memory), and no efficiency was set against a measured one."}, "notes": ["Strongest means of largest area. Widths aren't calculated, and a narrow line may stand taller.", "Only a few kinds of bond are examined in naming a mode's motion, so it may also stretch others.", "Stability away from Γ wasn't calculated.", "The remaining notes are on the crystal's structure and ground state.", "The gap in r²SCAN is typically 20 to 30% too narrow, by our tests."], "caution": "Some of these results are doubtful; see the notes after them.", "structure": {"cell": {"a": 4.19, "b": 8.306, "c": 9.572, "alpha": 100.17, "beta": 104.66, "gamma": 92.24}, "sites": [["La", "1a", 0, 0, 0], ["La", "1a", 0.0089, 0.4961, 0.9889], ["La", "1a", 0.3453, 0.1878, 0.7309], ["La", "1a", 0.3503, 0.6951, 0.7333], ["As", "1a", 0.6344, 0.9479, 0.3474], ["As", "1a", 0.9014, 0.3907, 0.369], ["O", "1a", 0.4285, 0.4695, 0.8575], ["O", "1a", 0.4327, 0.9724, 0.8719], ["O", "1a", 0.926, 0.2172, 0.8624], ["O", "1a", 0.9342, 0.7253, 0.8667], ["S", "1a", 0.086, 0.1383, 0.3808], ["S", "1a", 0.5248, 0.2996, 0.1539], ["S", "1a", 0.7236, 0.7532, 0.1745], ["S", "1a", 0.7192, 0.423, 0.5729], ["S", "1a", 0.781, 0.8895, 0.5735]], "relaxed_in": "r²SCAN", "starting_structure": "a calculated one from the Materials Project"}, "values": {"lines_allowed_by_symmetry": 42, "strongest_line_cm-1": 385, "strongest_line_percent_of_area": 9, "strongest_line_efficiency_1e-9_per_cm_per_sr": 540, "total_efficiency_1e-9_per_cm_per_sr": 6000, "lines": [{"frequency_cm-1": 47, "symmetry": "A", "area_percent_of_strongest": null, "kinetic_energy_and_motion": "S 78%"}, {"frequency_cm-1": 67, "symmetry": "A", "area_percent_of_strongest": 16, "kinetic_energy_and_motion": "La 39%, As 36%, S 24%"}, {"frequency_cm-1": 71, "symmetry": "A", "area_percent_of_strongest": 33, "kinetic_energy_and_motion": "As 38%, La 31%, S 29%"}, {"frequency_cm-1": 81, "symmetry": "A", "area_percent_of_strongest": 26, "kinetic_energy_and_motion": "La 57%, S 29%"}, {"frequency_cm-1": 85, "symmetry": "A", "area_percent_of_strongest": 42, "kinetic_energy_and_motion": "La 56%, S 29%"}, {"frequency_cm-1": 90, "symmetry": "A", "area_percent_of_strongest": 11, "kinetic_energy_and_motion": "La 85%"}, {"frequency_cm-1": 94, "symmetry": "A", "area_percent_of_strongest": 28, "kinetic_energy_and_motion": "S 41%, As 35%, La 23%"}, {"frequency_cm-1": 99, "symmetry": "A", "area_percent_of_strongest": 4, "kinetic_energy_and_motion": "La 70%, As 17%"}, {"frequency_cm-1": 104, "symmetry": "A", "area_percent_of_strongest": 13, "kinetic_energy_and_motion": "La 76%"}, {"frequency_cm-1": 109, "symmetry": "A", "area_percent_of_strongest": 13, "kinetic_energy_and_motion": "La 45%, S 28%, As 26%"}, {"frequency_cm-1": 110, "symmetry": "A", "area_percent_of_strongest": 10, "kinetic_energy_and_motion": "S 71%, As 19%"}, {"frequency_cm-1": 120, "symmetry": "A", "area_percent_of_strongest": 14, "kinetic_energy_and_motion": "La 52%, S 32%, As 16%"}, {"frequency_cm-1": 123, "symmetry": "A", "area_percent_of_strongest": 22, "kinetic_energy_and_motion": "La 52%, S 36%"}, {"frequency_cm-1": 124, "symmetry": "A", "area_percent_of_strongest": 16, "kinetic_energy_and_motion": "La 48%, S 37%"}, {"frequency_cm-1": 135, "symmetry": "A", "area_percent_of_strongest": 44, "kinetic_energy_and_motion": "S 60%, As 23%, La 17%"}, {"frequency_cm-1": 145, "symmetry": "A", "area_percent_of_strongest": 67, "kinetic_energy_and_motion": "S 75%"}, {"frequency_cm-1": 159, "symmetry": "A", "area_percent_of_strongest": 40, "kinetic_energy_and_motion": "S 76%"}, {"frequency_cm-1": 173, "symmetry": "A", "area_percent_of_strongest": 65, "kinetic_energy_and_motion": "S 73%, La 16%"}, {"frequency_cm-1": 179, "symmetry": "A", "area_percent_of_strongest": 26, "kinetic_energy_and_motion": "La 48%, S 34%, As 17%"}, {"frequency_cm-1": 181, "symmetry": "A", "area_percent_of_strongest": 18, "kinetic_energy_and_motion": "La 78%, S 17%"}, {"frequency_cm-1": 182, "symmetry": "A", "area_percent_of_strongest": 14, "kinetic_energy_and_motion": "La 83%"}, {"frequency_cm-1": 190, "symmetry": "A", "area_percent_of_strongest": 40, "kinetic_energy_and_motion": "La 56%, S 30%"}, {"frequency_cm-1": 215, "symmetry": "A", "area_percent_of_strongest": 22, "kinetic_energy_and_motion": "S 65%, As 30%"}, {"frequency_cm-1": 222, "symmetry": "A", "area_percent_of_strongest": 63, "kinetic_energy_and_motion": "S 76%, As 17%"}, {"frequency_cm-1": 272, "symmetry": "A", "area_percent_of_strongest": 2, "kinetic_energy_and_motion": "O 91%; stretches La–O"}, {"frequency_cm-1": 284, "symmetry": "A", "area_percent_of_strongest": 2, "kinetic_energy_and_motion": "O 91%; stretches La–O"}, {"frequency_cm-1": 299, "symmetry": "A", "area_percent_of_strongest": 6, "kinetic_energy_and_motion": "O 65%, S 24%; stretches La–O"}, {"frequency_cm-1": 307, "symmetry": "A", "area_percent_of_strongest": 7, "kinetic_energy_and_motion": "O 84%; stretches La–O"}, {"frequency_cm-1": 311, "symmetry": "A", "area_percent_of_strongest": 19, "kinetic_energy_and_motion": "O 77%, S 16%; stretches La–O"}, {"frequency_cm-1": 323, "symmetry": "A", "area_percent_of_strongest": 16, "kinetic_energy_and_motion": "S 59%, As 22%, O 17%; stretches As–S"}, {"frequency_cm-1": 327, "symmetry": "A", "area_percent_of_strongest": 22, "kinetic_energy_and_motion": "O 44%, S 38%, As 16%"}, {"frequency_cm-1": 341, "symmetry": "A", "area_percent_of_strongest": 10, "kinetic_energy_and_motion": "O 93%; stretches La–O"}, {"frequency_cm-1": 346, "symmetry": "A", "area_percent_of_strongest": 36, "kinetic_energy_and_motion": "O 67%, S 24%; stretches La–O"}, {"frequency_cm-1": 350, "symmetry": "A", "area_percent_of_strongest": 58, "kinetic_energy_and_motion": "S 44%, O 41%; stretches La–O and As–S"}, {"frequency_cm-1": 363, "symmetry": "A", "area_percent_of_strongest": 91, "kinetic_energy_and_motion": "S 58%, O 21%, As 20%; stretches As–S"}, {"frequency_cm-1": 379, "symmetry": "A", "area_percent_of_strongest": 32, "kinetic_energy_and_motion": "O 93%; stretches La–O"}, {"frequency_cm-1": 385, "symmetry": "A", "area_percent_of_strongest": 100, "kinetic_energy_and_motion": "S 77%; stretches As–S"}, {"frequency_cm-1": 397, "symmetry": "A", "area_percent_of_strongest": 52, "kinetic_energy_and_motion": "S 75%, As 16%; stretches As–S"}, {"frequency_cm-1": 426, "symmetry": "A", "area_percent_of_strongest": 17, "kinetic_energy_and_motion": "O 99%; stretches La–O"}, {"frequency_cm-1": 447, "symmetry": "A", "area_percent_of_strongest": 1, "kinetic_energy_and_motion": "O 92%; stretches La–O"}, {"frequency_cm-1": 458, "symmetry": "A", "area_percent_of_strongest": 3, "kinetic_energy_and_motion": "O 92%; stretches La–O"}, {"frequency_cm-1": 471, "symmetry": "A", "area_percent_of_strongest": 2, "kinetic_energy_and_motion": "O 68%, S 21%; stretches La–O"}], "optical_modes_by_where_symmetry_allows_them": {"Raman and infrared": "42A"}, "mean_electronic_permittivity": 5.76}, "ground_state": {"method": "r²SCAN", "program": "dft", "energy_above_hull_meV_per_atom": 47, "magnetic_order": "none"}, "notes_on_the_results": {"notes": ["Its lines under 50 cm⁻¹ aren't counted among the strongest, in the shares or in the efficiencies. They lie close to the laser's own line, and their areas go nearly as the inverse square of an unsure frequency. As calculated, and in percent of the strongest line above 50 cm⁻¹, the area is 113 at 47 cm⁻¹.", "The line at 363 cm⁻¹ is 91% as strong as the strongest, so a small error could make them change places.", "In the vibration at 385 cm⁻¹, with the largest move of an atom taken as 0.1 Å, the first-order changes of length include −0.01 to +0.12 Å for As–S (2.22 to 2.34 Å long, and changing most at 2.24), −0.03 to +0.03 Å for La–O (2.36 to 2.44 Å long, and changing most at 2.38) and −0.07 to +0.01 Å for La–S (3.01 to 3.59 Å long, and changing most at 3.14).", "For the three strongest lines above 50 cm⁻¹, the sites with at least 15% of the kinetic energy are: S2 (47%) in the A line at 385 cm⁻¹; S4 (25%) and S5 (17%) in the A line at 363 cm⁻¹; S3 (23%) and S4 (20%) in the A line at 145 cm⁻¹. An element's sites are numbered in the structure's order.", "With a least direct gap of only 2.17 eV in r²SCAN, the Raman strengths are rough, and in our test a gap of 1.2 eV gave ZnO the wrong strongest line. They grow fast as a gap narrows, so any error in the gap shows in them, and a laser of 2.33 eV that is near the real gap, or above it, gives other strengths, by resonance.", "Polar modes are given at their transverse frequencies, with only the Raman area that is scattered within about 15 cm⁻¹ of those. Their longitudinal and oblique waves scatter at other frequencies, up to 517 cm⁻¹, and are left out of the lines, the total and the shares.", "The remaining notes are on the crystal's structure and ground state.", "The crystal's relaxation moved far from the starting structure."]}, "run_times": {"this_property": ["r²SCAN DFPT Γ-point phonons, permittivity and Born charges with their ground state (15 atoms, 56 k-points, further k-points of its own for the field's response): 7 s on one H100 GPU.", "r²SCAN DFPT Raman tensors and χ⁽²⁾ with their ground state (15 atoms, 54 k-points, further k-points of its own for the field's response): 8.7 min on 16 vCPUs (Intel Xeon).", "Together these used 2.3 vCPU-hours and 7 s of an H100."]}}